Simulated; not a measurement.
{"formula": "Eu2PdH4", "space_group": "Pnma", "property": "orbital make-up of the electronic states", "method": {"name": "r²SCAN, with Löwdin's projections of the states", "program": "our DFT code", "known_error": "In our tests on 61 crystals, our DFT code and VASP agreed within 0.05 eV on a centre and 1 point on a share nine times in ten, but another choice of orbitals often changes a share by 10 to 60% of itself, and typically moves a centre by 0.1 eV, or by 0.3 for an early metal's d and 0.7 for a metal's p."}, "notes": ["Our DFT code projects the states on free atoms' orbitals, made orthogonal by Löwdin's method, and our own script averages over energy, so counts and shares are approximate.", "A shell's centre is the mean energy of the middle 80% of its filled states, over all its element's atoms, and its marks are the means around their 10% and 90% points. Its count includes its share of the bonds, so a formally empty shell has one too.", "Energies are from the valence-band top, and states are counted down to −12 eV, or −17 for Eu 5d. A shell may have gaps between its marks, so its centre is a mean and needn't be a level. Weight in a distant band can pull a mark far out, and the centre too.", "The shares of the highest filled and the lowest empty state are means over any states that are degenerate with them. Those within 0.3 eV can differ, since a flatter band nearby can outweigh that state.", "The rest of the states lies in shells that aren't named, such as most elements' outer s, or in no orbital, as between the atoms. Most metals' empty p shells aren't projected on, so their neighbours' counts and shares take in part of that weight.", "The d shell of Eu is wide enough to take in part of the neighbours' states, so its weight in the filled states can be too high.", "These states are calculated without spin–orbit coupling, which would split Eu 4f.", "The remaining notes are on the crystal's structure and ground state.", "r²SCAN can make the volume of a compound of divalent Eu 5% too small.", "r²SCAN puts europium's filled 4f states too high, so the real gap may be much wider than r²SCAN's.", "r²SCAN can choose the wrong magnetic order, or give one to a crystal that really has none."], "values": {"filled_shells": {"Eu 5d": {"electrons_per_atom": 1.4, "centre_eV": -3.76, "lower_mark_eV": -6.3, "upper_mark_eV": -1.3}, "Eu 4f": {"electrons_per_atom": 6.9, "centre_eV": -0.27, "lower_mark_eV": -0.4, "upper_mark_eV": -0.2}, "Pd 4d": {"electrons_per_atom": 9.3, "centre_eV": -3.76, "lower_mark_eV": -5.9, "upper_mark_eV": -2.0}, "H 1s": {"electrons_per_atom": 1.1, "centre_eV": -5.22, "lower_mark_eV": -6.7, "upper_mark_eV": -1.9}}, "shares_within_0.3_eV_of_the_valence_band_top_percent": {"Eu 4f": 98, "Eu 5d": 1, "Pd 4d": 1}, "shares_within_0.3_eV_of_the_conduction_band_bottom_percent": {"Eu 5d": 67, "Eu 4f": 11, "Pd 4d": 7, "H 1s": 4, "the rest": 12}, "shares_of_the_highest_filled_state_percent": {"Eu 4f": 80, "H 1s": 7, "Eu 5d": 6, "Pd 4d": 5, "the rest": 2}, "shares_of_the_lowest_empty_state_percent": {"Eu 5d": 57, "Eu 4f": 16, "Pd 4d": 12, "H 1s": 1, "the rest": 14}, "other_spins_edge_below_the_valence_band_top_eV": 1.23, "other_spins_edge_above_the_conduction_band_bottom_eV": 0.55, "top_and_bottom_have_opposite_spins": false}, "structure": {"cell": {"a": 7.444, "b": 5.382, "c": 9.489}, "sites": [["Eu", "4c", 0.0093, 0.25, 0.1692], ["Eu", "4c", 0.3505, 0.25, 0.9092], ["Pd", "4c", 0.2612, 0.25, 0.5853], ["H", "4c", 0.173, 0.25, 0.4071], ["H", "4c", 0.4989, 0.25, 0.6024], ["H", "8d", 0.1758, 0.5257, 0.6571]], "relaxed_in": "r²SCAN", "starting_structure": "a measured one, of the deuterated compound, from the Crystallography Open Database"}, "ground_state": {"method": "r²SCAN", "program": "our DFT code", "energy_above_hull_meV_per_atom": 26, "magnetic_order": "ferromagnetic"}, "run_times": {"this_property": ["Our DFT code, r²SCAN single point with density of states (28 atoms, 72 k-points, 528-point k-mesh for the density of states, spin-polarised): 1.8 min on 16 vCPUs (AMD EPYC)."]}}